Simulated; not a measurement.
{"formula": "BeO", "space_group": "F-43m", "property": "band gap under pressure", "method": {"name": "r²SCAN, from cells of slightly less and more volume with the shape and atoms relaxed, at 0 K", "program": "dft", "known_error": "In our tests of r²SCAN on nine mostly stiff crystals without moments, the gap's dE/d ln V was on average 1.0 eV from the measured one and its dE/dP 7 meV per GPa, though a soft crystal's error per GPa can be many times that."}, "notes": ["The remaining notes are on the crystal's structure and ground state.", "The gap in r²SCAN is typically 20 to 30% too narrow, by our tests."], "caution": "The crystal's structure or ground state is in some doubt; see the notes after the results.", "values": {"gap_slope_with_pressure_meV_per_GPa": 9.7, "gap_slope_with_log_volume_eV": -2.2, "least_direct_gap_slope_with_log_volume_eV": -11.1, "hydrostatic_bulk_modulus_GPa": 226}, "measured": ["Measured on BeO (P63mc): bulk modulus 224.4 GPa (ground-state structure, not zinc-blende).", "Measured on BeO (wurtzite, P63mc): bulk modulus 220.1 GPa.", "Measured on BeO (P63mc): bulk modulus 224 GPa (polycrystal, 293 K)."], "structure": {"cell": {"a": 3.796}, "sites": [["Be", "4a", 0, 0, 0], ["O", "4c", 0.25, 0.25, 0.25]], "relaxed_in": "r²SCAN", "starting_structure": "a calculated one from the Alexandria database"}, "ground_state": {"method": "r²SCAN", "program": "dft", "energy_above_hull_meV_per_atom": 7, "band_gap_eV": 7.79, "magnetic_order": "none"}, "notes_on_the_results": {"notes": ["With 2% less and more volume (steps of 0.02 in ln V), and the shape and atoms relaxed, the pressure changes by +4.68 and −4.34 GPa, which is a bulk modulus of 226 GPa.", "The r²SCAN gap changes by +44 meV when squeezed and by −44 meV when stretched, so dE/d ln V is −2.20 eV and dE/dP is 9.7 meV per GPa.", "The least direct gap changes by +224 meV when squeezed and by −220 meV when stretched, so its dE/d ln V is −11.09 eV and its dE/dP is 49.2 meV per GPa.", "The remaining notes are on the crystal's structure and ground state.", "The crystal lies 7 meV per atom above another structure of this formula, a measured one (COD 9008861) in space group P6_3mc."]}, "run_times": {"this_property": ["r²SCAN relaxation in a fixed cell, 3 runs (2 atoms, 14×14×14 k-mesh, 1 step): 5 to 6 s each on 4 vCPUs (AMD EPYC), summing to 17 s.", "r²SCAN single point with band energies, 3 runs (2 atoms, 9×9×9 k-mesh, bands at 68 k-points): 4 to 5 s each on 4 vCPUs (AMD EPYC), summing to 13 s.", "Together these used 2.0 vCPU-minutes."]}}